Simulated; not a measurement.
{"formula": "RhAl", "space_group": "Pm-3m", "property": "relaxed structure and ground state", "method": {"name": "RPBE", "program": "dft", "in_general": "The crystal is relaxed with density functional theory in a plane-wave PAW code, using RPBE, a GGA functional, with spin. DFT starts from a learned potential's guess (PET-MAD or PET-OMat) where that lies near the starting structure, and from the starting structure too where the guess goes far. A few collinear magnetic orders are tried wherever a moment survives, and the relaxation keeps the starting symmetry unless such an order lowers it. All this is at 0 K, for perfectly ordered crystals, without zero-point energy, spin–orbit coupling, a Hubbard U or long-range dispersion forces."}, "structure": {"cell": {"a": 3.02}, "sites": [["Rh", "1a", 0, 0, 0], ["Al", "1b", 0.5, 0.5, 0.5]], "relaxed_in": "RPBE", "starting_structure": "a calculated one from the Materials Project", "before_relaxation": {"space_group": "Pm-3m", "cell": {"a": 2.977}, "sites": [["Rh", "1a", 0, 0, 0], ["Al", "1b", 0.5, 0.5, 0.5]]}}, "values": {"volume_Å3_per_atom": 13.77, "density_g_per_cm3": 7.83, "formation_energy_eV_per_atom": -1.065, "band_gap_eV": 0.0, "magnetic_order": "none"}, "notes_on_the_results": {"notes": ["Relaxed RhAl: space group Pm-3m, 2 atoms in the primitive cell, 13.77 Å³ per atom, 7.83 g/cm³", "Neighbours: Rh has 8 Al at 2.62 Å and 6 Rh at 3.02 Å. Al has 8 Rh at 2.62 Å and 6 Al at 3.02 Å.", "Formation energy: −1.065 eV per atom, from fcc Rh (space group Fm-3m) and fcc Al (space group Fm-3m).", "Magnetism: no moments. No lower state came from starting with parallel spins.", "Band gap (RPBE): none, so it is a metal. The density of states at the Fermi level, averaged over about 0.1 eV, is 0.26 per eV per atom."]}, "run_times": {"this_calculation": ["RPBE single point, 4 runs (2 atoms): from 3 s (2,048 k-points, light settings) to 5 s (2,048 k-points, spin-polarised, light settings) on 4 vCPUs (AMD EPYC), summing to 16 s.", "RPBE relaxation, 2 runs (2 atoms): 7 s (3,456 k-points, 5 steps) and 9 s (8,788 k-points, 4 steps) on 4 vCPUs (AMD EPYC).", "RPBE single point with band energies (2 atoms, 1,458 k-points, bands at 248 k-points): 4 s on 4 vCPUs (AMD EPYC).", "Together these used 2.4 vCPU-minutes."]}}